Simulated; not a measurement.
{"molecule": "Mn(MeCp)(CO)", "what": "The cross section and rate for the ionisation of carbonyl(methylcyclopentadienyl)manganese by electrons, with its polarisability, in the gas", "formula": "C7H7MnO", "ligands": {"MeCp": "methylcyclopentadienyl", "CO": "carbonyl"}, "about": "Each species is calculated as one molecule in vacuum, in its lowest form found. Molecules are chosen to fill series, and some have never been made.", "series": ["The ions of M(MeCp)(CO), in the gas", "The ions of Mn(CO)X, in the gas", "The ions of Mn(MeCp)(CO)ₙ, in the gas"], "method": {"structure": "The lowest form found of the neutral, a quintet, from starts that the learned potential OrbMol-v2 proposed. It was relaxed in ωB97X-D3(BJ), in PySCF.", "cross_section": "The binary-encounter-Bethe (BEB) model of Kim and Rudd (Phys. Rev. A 50, 3954), a formula with no fitted constant, on the binding and kinetic energies of Hartree–Fock orbitals from PySCF 2.15.1. Those are in def2-TZVP. The level with the largest share (76%) of the orbital that ωB97X-D3(BJ)'s ion lacks is moved to ωB97M-V's vertical ionisation energy, as is any that lies above that, and the others keep Hartree–Fock's energies, which are often too deep. The rates depend strongly on those levels, so they're rougher than the peak. It's the total over all the ions that a collision gives, but leaves out excitation followed by autoionisation. Orbitals of like energies are listed together. Atoms beyond Ne have that basis uncontracted, and SBKJC core potentials, after Huo and Kim (Chem. Phys. Lett. 319, 576). Ionisation from those cores is left out.", "on_G₀W₀'s_levels": "The same sum, on ωB97X-D3(BJ)'s orbitals in that basis, with their binding energies from PySCF's G₀W₀ (density-fitted, by analytic continuation), and with no level moved. Each estimates a band of the photoelectron spectrum, without spin–orbit coupling, though beyond about 20 eV a real band often breaks up into satellites. Levels that DFT puts deeper than 40 eV only keep DFT's energies, and are marked so. A level's make-up is Löwdin's, in the free atoms' orbitals. Each spin has levels of its own, which only roughly stand for the ion's multiplets.", "dipole_and_polarisability": "ωB97M-V without its VV10 term, in PySCF, with all electrons in x2c-TZVPPall and diffuse functions. The polarisability is the electronic part alone, from the dipole in small static fields."}, "checks_against_measurements": ["On 1 measured peak cross section of a transition metal's compound, BEB on Hartree–Fock's levels is off by 0.30 Å² (2.0%), but that is too few to judge. BEB on G₀W₀'s levels is off by 9.7%.", "The rates, and the cross sections away from the peak, aren't checked.", "On 23 measured first photoelectron bands of transition metals' compounds (mostly closed shells), G₀W₀ is off by a mean of 0.25 eV (2.6%) and at most 0.7 eV, which passes the limit of 5% that was set beforehand. Their deeper levels aren't checked.", "On 16 measured polarisabilities (of hydrides, halides, three metallocenes and OsO4), ωB97M-V is off by a mean of 0.31 Å³ (3.6%), which passes the limit of 6% that was set beforehand, as do its trends. It had no case like this one, so this counts as unchecked."], "doubts": ["Some of these results are doubtful; see the notes after them."], "vertical_ionisation_energy_eV": {"ωB97M-V": 6.46, "PBE0-D3(BJ)": 6.45, "r²SCAN-D4": 6.53, "B2GP-PLYP-D3(BJ)": 6.14, "CCSD(T)": 6.34}, "Hartree–Fock_orbitals_[binding_eV,kinetic_eV,electrons]": [[6.9, 44.3, 1, "moved to the ionisation energy"], [8.5, 37.5, 1], [8.8, 36.5, 1], [9.1, 31.3, 1], [9.4, 30.1, 1], [13.2, 77.3, 1], [13.8, 35.9, 2], [14.0, 57.5, 1], [14.3, 39.3, 2], [14.4, 29.0, 1], [14.4, 36.0, 1], [14.7, 49.3, 1], [14.7, 63.5, 1], [15.1, 42.7, 2], [15.2, 34.8, 2], [15.9, 28.9, 1], [15.9, 31.5, 2], [16.0, 50.9, 1], [16.5, 41.4, 1], [16.7, 162.9, 2], [16.9, 129.7, 1], [17.1, 54.8, 1], [17.2, 143.2, 1], [17.6, 107.0, 1], [18.8, 31.0, 1], [18.9, 40.9, 1], [19.7, 70.4, 1], [20.0, 33.0, 1], [20.1, 38.2, 1], [20.6, 36.2, 2], [20.7, 62.8, 1], [24.8, 39.3, 2], [26.5, 41.2, 2], [27.9, 38.2, 2], [32.3, 37.9, 2], [38.5, 76.7, 2], [60.6, 91.8, 3], [74.7, 94.6, 3], [99.5, 50.3, 1], [111.2, 51.1, 1], [306.1, 435.9, 14], [559.7, 794.4, 2]], "BEB_cross_section_Å²": {"8 eV": 0.231, "10 eV": 0.879, "12 eV": 1.79, "15 eV": 3.12, "20 eV": 6.59, "30 eV": 12.3, "50 eV": 17.3, "70 eV": 18.6, "100 eV": 18.4, "200 eV": 15.1, "500 eV": 9.16, "1000 eV": 5.64}, "its_peak": {"eV": 80, "Å²": 18.7}, "BEB_rate_coefficient_for_Maxwellian_electrons_m³_per_s": {"kT = 2 eV": {"value": 1e-15, "with_the_methods'_highest_and_lowest_ionisation_energies": [1e-15, 1.2e-15]}, "kT = 3 eV": {"value": 5.6e-15, "with_the_methods'_highest_and_lowest_ionisation_energies": [5.5e-15, 6e-15]}, "kT = 5 eV": {"value": 2.8e-14, "with_the_methods'_highest_and_lowest_ionisation_energies": [2.8e-14, 2.9e-14]}, "kT = 10 eV": {"value": 1.3e-13, "with_the_methods'_highest_and_lowest_ionisation_energies": [1.3e-13, 1.3e-13]}}, "on_G₀W₀'s_levels": {"G₀W₀_levels_[binding_eV,kinetic_eV,electrons,make-up]": [[6.3, 77.2, 1, "42% Mn 3d, 35% C 2p"], [7.6, 64.2, 1, "70% C 2p"], [8.0, 59.7, 1, "79% C 2p"], [8.7, 38.1, 1, "84% C 2p"], [8.9, 36.0, 1, "90% C 2p"], [9.5, 132.0, 1, "71% Mn 3d"], [10.0, 126.1, 1, "71% Mn 3d, 22% C 2p"], [10.5, 160.1, 2, "93% Mn 3d"], [10.8, 125.5, 1, "70% Mn 3d, 23% C 2p"], [12.5, 37.2, 2, "72% C 2p, 26% H 1s"], [12.8, 40.2, 2, "86% C 2p"], [13.0, 30.5, 2, "76% C 2p"], [13.6, 37.0, 3, "72% C 2p, 23% H 1s"], [13.7, 40.5, 1, "65% C 2p, 26% H 1s"], [14.5, 36.8, 1, "53% C 2p"], [14.5, 42.3, 1, "55% C 2p"], [14.5, 52.8, 1, "60% O 2p, 32% C 2p"], [14.6, 29.4, 2, "62% C 2p, 32% H 1s"], [14.8, 39.4, 1, "51% C 2p"], [15.0, 48.1, 1, "46% C 2p"], [15.0, 53.7, 3, "65% O 2p, 30% C 2p"], [16.8, 33.6, 2, "61% C 2p, 21% H 1s"], [17.7, 33.1, 2, "52% C 2p, 24% H 1s"], [18.1, 36.3, 2, "50% C 2p, 24% C 2s"], [18.2, 66.3, 2, "45% O 2p, 24% C 2s"], [21.4, 40.1, 2, "46% C 2s, 30% C 2p"], [22.4, 41.8, 2, "55% C 2s, 30% C 2p"], [23.9, 38.7, 2, "57% C 2s, 23% C 2p"], [26.9, 38.6, 2, "65% C 2s, 24% C 2p"], [33.6, 78.1, 2, "58% O 2s"], [54.9, 91.9, 3, "99% Mn 3p", "DFT's"], [60.5, 93.7, 3, "99% Mn 3p", "DFT's"], [87.7, 50.1, 1, "97% Mn 3s", "DFT's"], [92.9, 50.8, 1, "98% Mn 3s", "DFT's"], [280.1, 435.4, 14, "99% C 1s", "DFT's"], [524.4, 793.7, 2, "100% O 1s", "DFT's"]], "BEB_cross_section_Å²": {"8 eV": 0.197, "10 eV": 0.907, "12 eV": 1.87, "15 eV": 3.83, "20 eV": 8.29, "30 eV": 14.9, "50 eV": 20.5, "70 eV": 21.9, "100 eV": 21.7, "200 eV": 17.7, "500 eV": 10.7, "1000 eV": 6.61}, "its_peak": {"eV": 78, "Å²": 22.0}, "BEB_rate_coefficient_for_Maxwellian_electrons_m³_per_s": {"kT = 2 eV": 1.1e-15, "kT = 3 eV": 6.4e-15, "kT = 5 eV": 3.3e-14, "kT = 10 eV": 1.6e-13}, "agreement": "Its first level, at 6.33 eV, is 2% below ωB97M-V's vertical ionisation energy. Its peak is 18% above that on Hartree–Fock's levels, and its rate at kT = 3 eV is 15% above theirs."}, "in_ωB97M-V": {"dipole_moment_D": 1.55, "mean_polarisability_Å³": 18.0}, "atoms_in_ωB97X-D3(BJ)_Å": "Mn 0.000 0.000 0.000; C 1.064 -1.783 1.096; C 1.555 -1.757 -0.238; C 2.992 -1.609 -0.657; C 0.437 -1.950 -1.104; C -0.737 -2.104 -0.307; C -0.346 -1.996 1.058; H 1.670 -1.660 1.994; H 3.075 -1.124 -1.641; H 3.558 -1.007 0.069; H 3.482 -2.594 -0.730; H 0.483 -2.005 -2.194; H -1.744 -2.307 -0.675; H -1.005 -2.086 1.923; C 0.457 1.837 0.185; O 0.784 2.939 0.312", "notes_on_the_results": {"doubts": ["In the reference determinant of CCSD(T), Mn(MeCp)(CO) is a mixture of spins (⟨S²⟩ is 6.59, against 6.00 for a pure quintet), which makes CCSD(T) and B2GP-PLYP-D3(BJ) less sure."]}, "run_times": ["ωB97X-D3(BJ) relaxations of a neutral species, with its vibrations, and its single points in four functionals and with spin–orbit coupling, and its ions at that structure, its Hartree–Fock orbitals and its dipole in small fields, in PySCF (16 atoms): 2,268 s on 8 vCPUs (AMD EPYC).", "ωB97X-D3(BJ) single points of a neutral and its cation, with the neutral's Hartree–Fock orbitals and G0W0 levels, in PySCF (16 atoms): 380 s on 8 vCPUs (AMD EPYC)."]}